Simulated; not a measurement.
{"what": "Modifying a surface, as before an etch: O replaced by 2 F, on fluorinated rutile SnO₂(110), with 4.7 terminal F and 4.7 bridging F per nm²", "coverage": "3 exchanges in the cell, which is 2.3 per nm², or 1/2 for each (1×1) cell of the unreconstructed face", "series": "The coverage changes, through 1, 2, 3, 4 and 6 in the cell.", "method": "Plane-wave PAW DFT in our DFT code, with a smooth cutoff centred on 570 eV, a Γ-centred 2×2 mesh, a dipole correction, and Gaussian smearing of 0.02 eV, extrapolated to zero. Slabs and gases were relaxed in r²SCAN+rVV10. RPBE, rev-vdW-DF2 and HSE06 are single points on the r²SCAN+rVV10 structures and lattice, and of those only rev-vdW-DF2 has dispersion. The cell keeps the untreated lattice, so a modified layer can be strained. Energies have no zero-point, thermal or spin–orbit terms, and none is a barrier. Each slab's energy had a search for lower electronic states, spin-polarised ones included (a lighter one in HSE06). Each gas is the lowest of a few shapes, in each functional's own lowest spin, which needn't be the measured ground state.", "starting_surface": "Sn₄₈F₂₄O₈₄, over 128.8 Å². The slab was cut from the bulk crystal, with 4 trilayers, of which the lowest 2 are held. Some of the top layer's O were each exchanged for two F, at places that were sought with the learned potential PET-MAD and ranked in r²SCAN+rVV10. Its back has the same ending, which is held too. Binding on this face changes with the number of layers. On the bare slab, split water is bound about 0.1 eV (6%) more weakly than with five or six.", "search": "Basin hopping with short anneals, on the learned potentials PET-MAD-XS and PET-MAD-S (1.6), which have no spin, tried 7,575 structures, with the added atoms on the surface, in its bonds and beneath it. From the lowest, 400 more were tried on another learned potential. The lowest structures from other starting surfaces were also tried here, first on a learned potential. The surface's own atoms could move, but none was added or lost beyond the exchange, which fixes only the net composition. A structure didn't count if a molecule had come off, if two like added atoms had bonded, if one lay among the held atoms, or if it stood over 6 Å above the starting top. DFT calculated 20 of them and relaxed 16, with PET-MAD-S choosing the optimiser's steps. The lowest in this cell needn't be the real surface's form, nor one that it can reach.", "known_errors": "This surface's values haven't been checked against measurements. On elemental metals, r²SCAN+rVV10 overbound 14 measured adatoms by a mean 12% of their bonds (0.41 eV), and RPBE erred by 5%. Against nine measured enthalpies of reactions among main-group gases, the bare electronic energies were off by a mean 2% (0.16 eV) in r²SCAN+rVV10, 8% in RPBE, 5% in rev-vdW-DF2 and 2% in HSE06. Against four of tungsten's fluorides, which also lack spin–orbit coupling, r²SCAN+rVV10 overbound by a mean 7% (0.9 eV). Removal energies haven't been checked against measurements, and aren't etch rates. They can jump by several eV between coverages, with how well the hole heals. Of about 1,600 whose remaining atoms another calculation also reached, a fifth were over 10% lower with the rest in its lowest known form. RPBE's removal energies can be far below the others'. In one test each on Si, TiN and HfO₂, relaxing the slabs in RPBE at its own volume raised them by 1, 5 and 19% (up to 0.65 eV), which closed under a fifth of that difference. A second search, twice as hard and from another seed, ended over 0.05 eV a cell above or below the first in 3 of 78 plain overlayers, and in 33 of 76 rebuilt layers. Those 33 differed by a median 3% of the mean reaction energy (0.04 eV), and four by over 10%. On the same structures and one k-point, VASP differed from our DFT code by a mean 0.7% in both 173 reaction energies (0.01 eV) and 100 removal energies (0.03 eV). Lower structures can still have been missed. A rebuilt layer's shift of levels depends on the structure that its search ended in, which all the methods share. In 76 such layers a second search moved it by a mean 22% (0.24 eV) in r²SCAN+rVV10, and by up to 2 eV, with a change of sign. It moved 78 plain overlayers' shifts by a mean 4%, and seven of those by 0.05 to 0.5 eV.", "lowest_structure_in_r²SCAN+rVV10": "Back bonds broken in the cell, besides those of the atoms that were exchanged: 2 (1 of them to the starting surface's bridging OH, NHₓ or F). Added atoms that lie beneath a neighbour: 1. Atoms other than H, N, O, S and halogens that lie over 1.2 Å from the starting places that they best match: 1 Sn (up to 4.8 Å; 1 lifted by over 1.5 Å, and at most 3.4).", "reaction_energies_eV (negative is downhill)": [{"reaction": "O(surface) + 2 HF(g) → 2 F(surface) + H₂O(g)", "mean_from_the_starting_surface": {"r²SCAN+rVV10": -0.23, "RPBE": -0.25, "rev-vdW-DF2": -0.15, "HSE06": -0.15}, "methods_on_its_sign": "they agree", "mean_from_2_to_3_in_the_cell": {"r²SCAN+rVV10": -0.49, "RPBE": -0.96, "rev-vdW-DF2": -0.49, "HSE06": -0.75}}, {"reaction": "O(surface) + F₂(g) → 2 F(surface) + 1/2 O₂(g)", "mean_from_the_starting_surface": {"r²SCAN+rVV10": -3.37, "RPBE": -3.28, "rev-vdW-DF2": -3.14, "HSE06": -3.35}, "methods_on_its_sign": "they agree"}], "taking_off_an_atom": {"about": "The energy to take one atom of the surface into the gas, alone or with ligands from within 5 Å. PET-MAD-S ranked up to 12 unlike atoms that have enough within that reach, mostly with only their own and the nearest others, and DFT relaxed what the easiest of those left behind. That had no further search, so each value is an upper bound on its reaction's energy in this cell. A lone atom was taken from a modified site. Bonds and moves are net changes, since a like atom can drop into the hole. Only these products were tried.", "from_this_surface": [{"leaves_as": "SnF₄(g)", "its_unpaired_electrons_in_r²SCAN+rVV10": 0, "energy_eV": {"r²SCAN+rVV10": 2.41, "RPBE": 0.84, "rev-vdW-DF2": 1.81, "HSE06": 1.61}, "methods_on_the_sign": "they agree", "bonds_cut": {"Sn–F": 3}, "its_ligands": "It had 4 of its 4 ligands already.", "atoms_tried": 5, "largest_move_of_the_rest_Å": 0.69}]}, "the_modified_layer": {"about": "All in r²SCAN+rVV10, as means over each group. For the surface's own atoms, two numbers are the values before and after the modification. Bonds are judged by distance. A back bond joins two of the starting surface's atoms, other than H and terminal groups, and counts as broken once it's 25% longer or another atom has gone into it. ICOHP (more negative for a stronger covalent bond, and not a bond energy) and the bond order ICOBI come from our DFT code's own, still provisional projection, and compare only between bonds of the same elements. Bader's charges are left out where their basins are in doubt. Löwdin's depend on the projection, and show only trends. The starting surface already has atoms like the added ones, so which count as added, here and in the structure, goes only by matching their places, and differs from the net change. That also counts any contact that has only slipped across our limit for a bond, with hardly a move.", "added_atoms": [{"atoms": "3 F, bonded to 1 Sn", "height_over_those_Å": 0.73, "Bader_charge_e": -0.68, "Löwdin_charge_e": -0.51, "F–Sn": {"length_Å": 1.886, "ICOHP_eV": -6.26, "ICOBI": 0.65}}, {"atoms": "2 F, bonded to 2 Sn", "height_over_those_Å": -0.14, "Bader_charge_e": -0.74, "Löwdin_charge_e": -0.47, "F–Sn": {"length_Å": 2.076, "range_Å": [2.05, 2.1], "ICOHP_eV": -3.74, "ICOBI": 0.34}}, {"atoms": "1 F, bonded to 2 Sn, with at least one of those over 0.6 Å above it", "height_over_those_Å": 0.31, "Bader_charge_e": -0.76, "Löwdin_charge_e": -0.49, "F–Sn": {"length_Å": 2.063, "ICOHP_eV": -3.87, "ICOBI": 0.33}}], "net_change_in_the_count_of_F_atoms, by_their_bonds_to_atoms_other_than_H": {"F with 1": 2, "F with 2": 4}, "lowest_and_highest_added_atom_over_the_starting_top_Å": [-3.37, 2.23], "mean_distance_to_the_nearest_like_added_atom_Å": {"F": 2.98}, "the_surface's_atoms": [{"atoms": "6 Sn, bonded to 1 F of the added atoms", "rise_Å": 0.0, "Bader_charge_e": [2.65, 2.68], "change_of_Löwdin_charge_e": 0.04, "back_bonds_an_atom": {"before": 5.3, "kept": 4.3, "lost_in_the_exchange": 1.0}, "kept_back_bonds": {"to": "F, O", "length_Å": [2.074, 2.056], "ICOHP_eV": [-4.5, -4.72], "ICOBI": [0.467, 0.494]}}, {"atoms": "1 lifted Sn, bonded to 3 F of the added atoms", "rise_Å": 3.36, "Bader_charge_e": [2.68, 2.78], "change_of_Löwdin_charge_e": 0.26, "back_bonds_an_atom": {"before": 6.0, "kept": 1.0, "broken": 2.0, "lost_in_the_exchange": 3.0}, "kept_back_bonds": {"to": "F", "length_Å": [2.08, 2.211], "ICOHP_eV": [-3.74, -2.78], "ICOBI": [0.34, 0.261]}}], "broken_back_bonds_in_the_cell": 2}, "levels_eV": {"about": "The edges are the highest filled and lowest empty levels on the mesh, from the vacuum over the top face. The whole slab's are often states of its untreated back, so the upper half's take only levels with a third or more of their weight above about the starting slab's middle, and can jump by 1 eV or more as a level crosses that share. They are a thin slab's, which may be surface states, and aren't the bulk's ionisation energy or electron affinity.", "edges": {"r²SCAN+rVV10": {"before": {"whole_slab": [-9.94, -7.77], "upper_half": [-9.94, -7.77]}, "after": {"whole_slab": [-9.96, -8.14], "upper_half": [-9.96, -8.14]}}, "HSE06": {"before": {"whole_slab": [-10.94, -7.65], "upper_half": [-10.94, -7.65]}, "after": {"whole_slab": [-10.91, -8.02], "upper_half": [-10.91, -8.02]}}}, "rise_of_the_vacuum_level_over_the_held_atoms'_potential": {"r²SCAN+rVV10": 0.36, "RPBE": 0.34, "rev-vdW-DF2": 0.33, "HSE06": 0.36}}, "other_structures": {"others_that_r²SCAN+rVV10_relaxed_to_within_0.01_to_0.2_eV_a_cell": 6, "some_with_other_sites_or_bonds (which needn't be the next lowest)": [{"r²SCAN+rVV10_energy_above_this_one_eV_a_cell": 1.38, "added_atoms": "4 F bonded to 2 Sn; 2 F bonded to 1 Sn. Broken bonds of the surface's own: 0."}]}, "structure": {"about": "Relaxed in r²SCAN+rVV10, in Cartesian Å, and without its 84 deepest atoms.", "cell": [[11.709, 0.0, 0.0], [4.018, 10.997, 0.0], [0.0, 0.0, 34.0]], "added": ["F 7.40 9.09 18.28", "F 3.59 1.02 18.08", "F 4.88 10.72 17.76", "F 2.75 4.52 14.00", "F 5.10 1.03 13.95", "F 5.28 3.79 12.68"], "others": ["Sn 6.71 10.55 17.31", "F 9.69 2.82 16.05", "F 3.27 6.48 16.04", "F 6.97 0.93 16.02", "F 12.50 4.66 16.02", "F 5.98 8.89 16.01", "F 8.35 10.28 15.99", "F 2.30 1.04 15.71", "F 5.38 3.82 15.43", "F 7.91 5.54 15.34", "F 10.48 7.34 15.27", "F 13.10 9.19 15.25", "F 11.69 0.02 15.20", "Sn 3.31 6.50 14.16", "Sn 9.79 2.77 14.15", "O 8.00 8.07 14.15", "Sn 7.18 0.95 14.14", "O 5.39 6.33 14.14", "Sn 12.37 4.61 14.13", "Sn 6.50 4.58 14.12", "O 10.60 9.91 14.10", "O 11.86 2.62 14.09", "Sn 5.93 8.31 14.09", "O 9.23 0.76 14.07", "O 3.87 8.48 14.04", "O 10.31 4.79 14.03", "Sn 8.55 10.05 14.02", "O 12.94 6.63 14.01", "O 7.69 2.94 13.98", "Sn 11.78 8.27 13.95", "Sn 9.15 6.41 13.94", "Sn 14.43 10.14 13.92", "Sn 1.40 1.00 13.91", "O 6.53 10.24 13.81", "O 7.77 5.51 12.75", "O 10.44 7.38 12.70", "O 13.08 9.21 12.70", "O 2.61 1.89 12.69", "O 11.72 0.05 12.68", "O 3.33 6.42 12.08", "O 7.15 0.91 12.07", "O 9.80 2.75 12.07", "O 12.41 4.59 12.07", "O 5.96 8.21 12.03", "O 8.61 10.05 12.00", "Sn 8.48 1.85 10.78", "Sn 13.72 5.51 10.78", "Sn 11.09 3.67 10.76", "Sn 4.62 7.33 10.75", "O 9.90 5.36 10.73", "Sn 5.86 0.02 10.73", "Sn 7.24 9.17 10.72", "O 12.53 7.19 10.72", "O 7.28 3.52 10.71", "Sn 2.62 1.85 10.71", "O 3.45 9.02 10.70", "O 8.41 7.48 10.69", "O 9.65 0.16 10.69", "O 4.70 1.70 10.68", "O 11.05 9.32 10.67", "O 5.79 5.64 10.67", "Sn 7.84 5.50 10.66", "O 3.20 3.85 10.66", "O 6.07 10.84 10.64", "Sn 10.47 7.34 10.63", "Sn 11.71 0.02 10.63", "Sn 13.10 9.17 10.63", "O 12.25 2.00 10.62", "Sn 5.23 3.67 10.61"]}, "run_times": ["r²SCAN+rVV10 relaxation of the starting surface in our DFT code, with other functionals' single points (156 atoms): 1,119 s on 16 vCPUs (AMD EPYC).", "r²SCAN+rVV10 relaxations of a gas in our DFT code, with other functionals' single points, 5 runs (2 to 5 atoms): 143 to 1,851 s each on 8 vCPUs (AMD EPYC, Intel Xeon).", "relaxations with the treatment undone, on the learned potential PET-MAD-S (1.6): 241 s on 16 vCPUs (Intel Xeon).", "HSE06 single points in our DFT code, from r²SCAN+rVV10's states, 2 runs (156 to 159 atoms): 3,916 to 5,067 s each on 32 vCPUs (AMD EPYC 9755, Intel Xeon).", "basin hopping on the learned potentials PET-MAD-XS and PET-MAD-S (1.6), 2 runs (159 atoms): 2,588 to 5,371 s each on 16 vCPUs (AMD EPYC, Intel Xeon).", "random changes to structures, with no calculation, 2 runs: 8 to 9 s each on 4 vCPUs (AMD EPYC, Intel Xeon).", "relaxations with a learned potential, and not DFT, 3 runs (159 atoms): 2 to 32 s each on one shared H100.", "r²SCAN+rVV10 relaxations of a coverage's candidates in our DFT code, with other functionals' single points (159 atoms): 9,726 s on 16 vCPUs (Intel Xeon).", "r²SCAN+rVV10 relaxations of the surfaces that products leave behind, in our DFT code, with other functionals' single points (154 atoms): 1,160 s on 16 vCPUs (AMD EPYC)."]}